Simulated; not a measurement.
{"formula": "Hf2IrB2", "space_group": "P4/mbm", "property": "plasma frequency and Fermi velocity", "method": {"name": "r²SCAN", "program": "The DFT code and BoltzTraP2 26.3.1", "known_error": "In our tests on 28 metals, its plasma frequencies missed the measured ones by 13% in the median and were mostly too high, most of all in the magnets Fe and FeSn, at 1.7 and 2.6 times the measured."}, "notes": ["BoltzTraP2 interpolated the bands from 165 irreducible k-points. The sums over the Fermi surface are at 300 K, without spin–orbit coupling. The plasma frequency is Drude's, unscreened. All electrons are taken to have one mean free path λ, which isn't calculated. Correlations that make electrons heavier are left out."], "structure": {"cell": {"a": 5.974, "c": 3.597}, "sites": [["Hf", "4g", 0.1777, 0.6777, 0], ["Ir", "2b", 0, 0, 0.5], ["B", "4h", 0.3885, 0.8885, 0.5]], "relaxed_in": "r²SCAN", "starting_structure": "a calculated one from the Alexandria database"}, "values": {"plasma_frequency_eV": 4.3, "rms_fermi_velocity_1e5_m_per_s": 5.11, "resistivity_times_mean_free_path_1e-16_ohm_m2": 14.3, "lowest_plasma_frequency_eV": 3.23, "highest_plasma_frequency_eV": 5.89, "resistivity_times_mean_free_path_along_best_axis_1e-16_ohm_m2": 7.98, "resistivity_times_mean_free_path_along_worst_axis_1e-16_ohm_m2": 23.7}, "ground_state": {"method": "r²SCAN", "program": "dft", "energy_above_hull_meV_per_atom": 74, "magnetic_order": "none"}, "notes_on_the_results": {"notes": ["The plasma frequency is 3.23 eV in the ab plane and 5.89 along c, with a root mean square of 4.30. On their own k-mesh, these sums have 0.35 states per eV and atom at the Fermi level.", "The resistivity times λ is 23.7 × 10⁻¹⁶ Ω m² in the ab plane and 7.98 along c, with a harmonic mean of 14.3."]}, "run_times": {"this_property": ["r²SCAN single point with band energies (10 atoms, 350 k-points, bands at 74 k-points): 14 s on 4 vCPUs (AMD EPYC).", "r²SCAN single point with band energies, 2 runs (10 atoms, 350 k-points): 8 s (bands at 165 k-points) and 13 s (bands at 320 k-points) on 16 vCPUs (AMD EPYC).", "BoltzTraP2, band interpolation and Boltzmann transport, 2 runs (10 atoms, 6 bands): 5 s (74 irreducible k-points) and 5 s (165 irreducible k-points) on 4 vCPUs (Intel Xeon).", "Together these used 7.2 vCPU-minutes."]}}